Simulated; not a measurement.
{"formula": "Sr10N5Br4Cl", "space_group": "R-3m", "property": "relaxed structure and formation energy", "method": {"name": "r²SCAN", "program": "dft", "known_error": "On compounds other than oxides and halides in our tests, it missed measured formation enthalpies by 0.06 eV per atom and volumes by 1.6% on average. Its competing phases and elements may have used any of our builds. Put on one zero, their energies agreed within 0.13 meV per atom in nine of ten, but about one magnetic run in fifty ended in another state."}, "notes": ["A learned potential took the relaxation's first steps, and DFT finished it. No distortion of lower symmetry was looked for, except any that an order of spins or orbitals brings, so the crystal may be unstable against one.", "The hull is built from a list of measured and predicted phases of these elements, in the same method. Most of those were relaxed by a learned potential and then loosely by DFT, which in a few left the potential's cell as it was.", "A label such as Sr1 counts that element's sites, in the structure's order.", "Our list of phases has no other structure of this formula, so none was compared.", "The gap in r²SCAN is typically 20 to 30% too narrow, by our tests."], "caution": "Some of these results are doubtful; see the notes after them.", "values": {"formation_energy_eV_per_atom": -1.551, "energy_above_hull_meV_per_atom": 0, "cohesive_energy_eV_per_atom": 3.98, "band_gap_eV": 2.27, "density_g_per_cm3": 4.46, "volume_Å3_per_atom": 24.23, "magnetic_order": "none", "dimensions_of_bonding": 3, "is_polar": false, "nearest_neighbours_Å": {"Sr–N": 2.63, "Sr–Cl": 3.13, "Sr–Br": 3.25}, "neighbours": {"Sr1, Sr3, Sr4 and Sr5": "3 N at 2.63 Å and 3 Br at 3.25 Å [SrN₃Br₃ octahedron, angles 74 to 97°]", "Sr2": "3 N at 2.63 Å and 3 Cl at 3.13 Å [SrN₃Cl₃ octahedron, angles 78 to 97°]", "N1, N2 and N3": "6 Sr at 2.63 Å", "Br1 and Br2": "6 Sr at 3.25 Å", "Cl": "6 Sr at 3.13 Å"}, "shortest_distances_of_other_pairs_Å": {"Sr–Sr": 3.5}, "lowest_mixture_of_other_formulas": [{"formula": "Sr6N3Br2Cl", "space_group": "P-3m1", "share_of_atoms": 0.6, "formation_energy_eV_per_atom": -1.572, "structure_is_by_analogy": true}, {"formula": "Sr2NBr", "space_group": "R-3m", "share_of_atoms": 0.4, "formation_energy_eV_per_atom": -1.519, "structure_is_from": "the Materials Project"}], "energy_above_that_mixture_meV_per_atom": 0}, "structure": {"cell": {"a": 3.924, "c": 109.039}, "sites": [["Sr", "6c", 0, 0, 0.0551], ["Sr", "6c", 0, 0, 0.1468], ["Sr", "6c", 0, 0, 0.2538], ["Sr", "6c", 0, 0, 0.3456], ["Sr", "6c", 0, 0, 0.4557], ["N", "3a", 0, 0, 0], ["N", "6c", 0, 0, 0.1987], ["N", "6c", 0, 0, 0.4006], ["Br", "6c", 0, 0, 0.1009], ["Br", "6c", 0, 0, 0.2997], ["Cl", "3b", 0, 0, 0.5]], "relaxed_in": "r²SCAN", "before_relaxation": {"source": "a guess, made by putting other elements into another crystal's structure, and relaxing or resizing it with learned potentials", "space_group": "R-3m", "cell": {"a": 3.935, "c": 109.063}, "sites": [["Sr", "6c", 0, 0, 0.0551], ["Sr", "6c", 0, 0, 0.1467], ["Sr", "6c", 0, 0, 0.2538], ["Sr", "6c", 0, 0, 0.3456], ["Sr", "6c", 0, 0, 0.4555], ["N", "3a", 0, 0, 0], ["N", "6c", 0, 0, 0.1989], ["N", "6c", 0, 0, 0.4007], ["Br", "6c", 0, 0, 0.1008], ["Br", "6c", 0, 0, 0.2996], ["Cl", "3b", 0, 0, 0.5]]}}, "notes_on_the_results": {"notes": ["Through their 3 N and 3 Br, Sr1 and Sr3 to Sr5 each share edges with 12 Sr, and corners with 6 Sr (Sr–N/Br–Sr 180°). Through its 3 N and 3 Cl, Sr2 shares edges with 12 Sr, and corners with 6 Sr (Sr–N/Cl–Sr 180°).", "The formation energy is relative to fcc Sr (ferromagnetic in r²SCAN, unlike the real metal; the moments lower that metal by about 8 meV per Sr atom), N₂ molecules, solid Br₂ and Cl₂ molecules.", "The relaxed crystal is itself among the listed phases, one built by analogy with a form of Ba₁₀N₅Br₄Cl.", "No moments survive from a start with parallel spins.", "Whether the band gap is direct is left open, since the calculated cell is nearly 5 copies of a smaller one, whose bands it folds together."]}, "run_times": {"relaxation_and_ground_state": ["The learned potential PET-MAD, first guess at the structure, which DFT may not use (20 atoms): 11 s on 4 vCPUs (Intel Xeon).", "r²SCAN single point, 2 runs (20 atoms): 15 s (100 k-points) and 23 s (49 k-points, spin-polarised) on 4 vCPUs (AMD EPYC).", "r²SCAN relaxation (20 atoms, 49 k-points, 5 steps): 16 s on 16 vCPUs (AMD EPYC).", "r²SCAN single point with band energies, 2 runs (20 atoms, 49 k-points): 10 s (bands at 30 k-points) and 21 s (bands at 24 k-points) on 16 vCPUs.", "Together these used 16 vCPU-minutes."]}}